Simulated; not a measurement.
{"formula": "TlOsO3", "space_group": "R-3", "property": "effective masses", "method": {"name": "r²SCAN+rVV10 without spin–orbit coupling or phonons, as the bare bands' conductivity masses, averaged over each edge's carriers at 300 K", "program": "The DFT code and BoltzTraP2 26.3.1"}, "notes": ["A carrier's mass is the harmonic mean over directions.", "The distance to the next band is the least at one k-point, among the states within 0.1 eV of the edge.", "Spin–orbit coupling on its heavy atoms can change the masses markedly.", "The moments are held in their order, which a real crystal may have lost at 300 K. Another order, even of nearly the same energy, can halve or double a heavy mass.", "Coordinates of k are in the reciprocal axes of the conventional cell.", "The remaining notes are on the crystal's structure and ground state.", "The crystal lies 50 meV per atom above another structure of this formula, one built by analogy with a form of TlNbO₃, in space group Cc.", "Without a U, the gap in r²SCAN+rVV10 of a compound with moments on an open d shell can be several times too narrow.", "With spin–orbit coupling a gap in r²SCAN+rVV10 is usually too narrow, so it needn't be nearer the real one than the gap without.", "The magnetic orders were compared without spin–orbit coupling, which is strong on Os, and can change which is lowest.", "r²SCAN+rVV10 can choose the wrong magnetic order, or give one to a crystal that really has none."], "caution": "Some of these results are doubtful; see the notes after them.", "values": {"electron_mass_mₑ": 5.7, "electron_masses_by_direction_mₑ": {"in the ab plane": 6.6, "along c": 4.5}, "electron_density_of_states_mass_mₑ": 16, "effective_density_of_conduction_states_at_300_K_per_cm3": 1.6e+21, "conduction_bottom_at": "near k = (0.57, −0.21, 0.21)", "distance_to_the_next_conduction_band_of_its_spin_eV": 0.09, "hole_mass_mₑ": 1.8, "hole_masses_by_direction_mₑ": {"in the ab plane": 1.3, "along c": 9.1}, "hole_density_of_states_mass_mₑ": 5.6, "effective_density_of_valence_states_at_300_K_per_cm3": 3.3e+20, "valence_top_at": "near k = (0.32, 0.29, 0.75)", "distance_to_the_next_valence_band_of_its_spin_eV": 0.37}, "structure": {"cell": {"a": 5.313, "c": 19.95}, "sites": [["Tl", "6c", 0, 0, 0.1259], ["Os", "6c", 0, 0, 0.3334], ["O", "18f", 0, 0.3821, 0.9477]], "relaxed_in": "r²SCAN+rVV10", "starting_structure": "a calculated one, made by putting other elements into a structure from the Materials Project or the Crystallography Open Database and relaxing it with the learned potential PET-OMat"}, "ground_state": {"method": "r²SCAN+rVV10", "program": "dft", "energy_above_hull_meV_per_atom": 50, "magnetic_order": "antiferromagnetic"}, "notes_on_the_results": {"notes": ["HSE06 puts the valence top at Γ, so the holes' masses may differ from these.", "The gap of these bands, 1.12 eV, is well under HSE06's, 1.97, so their edges may be other states than the real ones, or have other shapes."], "on_the_method": {"known_error": "We have no test on magnets or on bands as narrow as its electrons', whose masses depend strongly on the functional, and whose real carriers often hop as small polarons."}}, "run_times": {"this_property": ["r²SCAN+rVV10 single point with band energies, 6 runs (10 atoms, 245 k-points, spin-polarised): from 4 s (bands at 2 k-points) to 28 s (bands at 266 k-points) on 16 vCPUs, summing to 1.7 min.", "BoltzTraP2, band interpolation and Boltzmann transport (10 atoms, 12 bands, 552 irreducible k-points): 12 s on 4 vCPUs (Intel Xeon).", "Together these used 29 vCPU-minutes."]}}